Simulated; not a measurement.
{"formula": "LaCo3CuC", "space_group": "P6/mmm", "property": "relaxed structure and formation energy", "method": {"name": "r²SCAN", "program": "dft", "known_error": "On magnetic metals in our tests, it missed measured formation enthalpies by 0.08 eV per atom and volumes by 2% on average. Its competing phases and elements may have used any of our builds. Put on one zero, their energies agreed within 0.13 meV per atom in nine of ten, but about one magnetic run in fifty ended in another state."}, "notes": ["A learned potential took the relaxation's first steps, and DFT finished it. No distortion of lower symmetry was looked for, except any that an order of spins or orbitals brings, so the crystal may be unstable against one.", "The hull is built from a list of measured and predicted phases of these elements, in the same method. Most of those were relaxed by a learned potential and then loosely by DFT, which in a few left the potential's cell as it was.", "In our tests the cohesive energies of 22 transition metals missed by 0.4 eV per atom on average, and a compound carries its elements' errors in proportion.", "The states at the Fermi level are averaged over about 0.1 eV.", "A label such as La1 counts that element's sites, in the structure's order.", "Our list of phases has no other structure of this formula, so none was compared.", "r²SCAN puts the magnetic metals Cr, Fe and Co too low in energy beside many of their compounds, so one that has been made can seem unstable, most of all where that element is among its competing phases. In our tests, the formation energies of CoSb, Co₂P, Zr₂Co, HfCo₂, FeGe, FeSi and Cr₃Si lay about 0.1 to 0.2 eV per atom above measured ones, but those of Pt's alloys with Cr or Fe (CrPt₃, FePt, FePt₃ and Fe₃Pt) lay about as far below.", "r²SCAN can give a metal moments that are too large, or that the real one lacks, and can choose the wrong order."], "structure": {"cell": {"a": 5.121, "c": 6.674}, "sites": [["La", "1a", 0, 0, 0], ["La", "1b", 0, 0, 0.5], ["Co", "6i", 0.5, 0, 0.3079], ["Cu", "2c", "1/3", "2/3", 0], ["C", "2d", "1/3", "2/3", 0.5]], "relaxed_in": "r²SCAN", "before_relaxation": {"source": "a calculated one, made by putting other elements into a structure from the Materials Project or the Crystallography Open Database and relaxing it with the learned potential PET-OMat", "space_group": "P6/mmm", "cell": {"a": 5.133, "c": 6.766}, "sites": [["La", "1a", 0, 0, 0], ["La", "1b", 0, 0, 0.5], ["Co", "6i", 0.5, 0, 0.3093], ["Cu", "2c", "1/3", "2/3", 0], ["C", "2d", "1/3", "2/3", 0.5]]}}, "values": {"formation_energy_eV_per_atom": -0.026, "energy_above_hull_meV_per_atom": 125, "cohesive_energy_eV_per_atom": 4.96, "band_gap_eV": 0.0, "states_at_fermi_level_per_eV_per_atom": 0.31, "unenhanced_sommerfeld_coefficient_mJ_per_K2_per_mol_of_atoms": 0.74, "density_g_per_cm3": 8.57, "volume_Å3_per_atom": 12.63, "magnetic_order": "ferrimagnetic", "kind_of_order_is_decided_in_this_method": true, "net_moment_μB_per_formula_unit": 0.3, "dimensions_of_bonding": 3, "is_polar": false, "nearest_neighbours_Å": {"Co–C": 1.96, "Co–Cu": 2.53, "La–Co": 2.86, "La–Cu": 2.96}, "neighbours": {"La1": "6 Cu at 2.96 Å, 12 Co at 3.28 Å and 2 La at 3.34 Å", "La2": "12 Co at 2.86 Å, 6 C at 2.96 Å and 2 La at 3.34 Å", "Co": "2 C at 1.96 Å (98° apart), 2 Cu at 2.53 Å, 5 Co at 2.56 Å and 4 La (2 at 2.86 and 2 at 3.28 Å)", "Cu": "6 Co at 2.53 Å, 3 Cu at 2.96 Å and 3 La at 2.96 Å", "C": "6 Co at 1.96 Å and 3 La at 2.96 Å"}, "lowest_mixture_of_other_formulas": [{"formula": "Co", "share_of_atoms": 0.417}, {"formula": "LaCoC2", "space_group": "Cc", "share_of_atoms": 0.333, "formation_energy_eV_per_atom": -0.307, "structure_is_from": "the Materials Project"}, {"formula": "LaCu2", "space_group": "P6/mmm", "share_of_atoms": 0.25, "formation_energy_eV_per_atom": -0.195, "structure_is_from": "the Materials Project"}], "energy_above_that_mixture_meV_per_atom": 125}, "notes_on_the_results": {"notes": ["Through its 6 C, La2 shares edges with 6 La. That count leaves out Co and Cu.", "The formation energy is relative to double hcp La, ferromagnetic fcc Co (lower in r²SCAN than its usual form), fcc Cu and graphite."]}, "run_times": {"relaxation_and_ground_state": ["The learned potential PET-OMat, first guess at the structure, which DFT may not use (12 atoms): 8 s on 4 vCPUs (Intel Xeon).", "r²SCAN single point, 14 runs: from 9 s (12 atoms, 294 k-points, light settings) to 6.3 min (24 atoms, 144 k-points, spin-polarised, light settings) on 4 vCPUs, summing to 20 min.", "r²SCAN single point (12 atoms, 294 k-points, spin-polarised, light settings): 41 s on 16 vCPUs (AMD EPYC).", "r²SCAN relaxation, 2 runs (12 atoms, 384 k-points, spin-polarised, 6 steps): 65 s to 1.8 min each on 4 vCPUs (Intel Xeon 6975P-C).", "r²SCAN single point, 2 runs (spin-polarised, light settings): 1.8 min (24 atoms, 144 k-points) and 3.8 min (12 atoms, 294 k-points) on 16 vCPUs.", "r²SCAN single point, 3 runs (spin-polarised, light settings): from 2.7 min (24 atoms, 147 k-points) to 12 min (12 atoms, 294 k-points) on 4 vCPUs (Intel Xeon), summing to 21 min.", "r²SCAN single point with band energies (12 atoms, 576 k-points, bands at 254 k-points, spin-polarised): 2.4 min on 4 vCPUs (Intel Xeon 6975P-C).", "Together these used 4.8 vCPU-hours."]}}